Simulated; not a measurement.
{"formula": "Ca2HfO4", "space_group": "Pbam", "property": "point defect", "of": {"defect": "Ca vacancy"}, "method": {"name": "r²SCAN supercell at one k-point, searched from several starting structures in PBEsol, corrected for its size, and set against HSE06's band edges", "program": "VASP 6.6.1, with our DFT code for the band edges and the permittivity, and pydefect 0.10.1 for the correction", "known_error": "This sort of defect wasn't checked systematically, but donors' levels deeper than 0.1 eV were 0.4 eV from measured ones on average, and anion vacancies' 0.6 eV, and localised holes were up to 0.8 eV too deep; formation energies were 0.5 eV off for Schottky and Frenkel pairs, nearly all in halides, and a like calculation of neutral oxygen vacancies was 0.8 eV off."}, "notes": ["Charges from +2 to −2 were calculated, in a supercell of 84 atoms whose images lie 11.3 Å apart. There, at one mean-value k-point, away from Γ, VASP relaxed 40 defect structures with PBEsol, and then, with r²SCAN, the best at each charge that the defect held. A relaxation stops, often at its first step in the second functional, once it is predicted to gain under 4 meV more in the first or 8 meV in the second, and that gain is counted. One that runs out of steps may have up to 50 meV left. The size correction (after Kumagai and Oba) uses a static permittivity of 12 to 23 by axis.", "At a charge of 0 or above, the vacancy's holes can bond the anions around it in many ways. So further starting structures brought those anions together, or moved one towards the empty site. The most promising new structures, if any, were also relaxed in r²SCAN, and count where it finds them clearly lower. A still lower one isn't ruled out.", "The remaining notes are on the crystal's structure and ground state.", "The gap in r²SCAN is typically 20 to 30% too narrow, by our tests."], "caution": "Some of these results are doubtful; see the notes after them.", "values": {"host_band_gap_eV": 5.47, "stable_charges": null, "transition_levels": [{"charges": "+2/+1", "above_valence_band_eV": 0.57, "below_conduction_band_eV": 4.89}, {"charges": "+1/0", "above_valence_band_eV": null, "below_conduction_band_eV": null}, {"charges": "0/-1", "above_valence_band_eV": null, "below_conduction_band_eV": null}, {"charges": "-1/-2", "above_valence_band_eV": 1.25, "below_conduction_band_eV": 4.22, "kind": "hole localised at the defect"}], "formation_energy_with_fermi_level_at_valence_band_top_eV": {"+2": 3.1, "+1": 3.67, "0": null, "-1": 4.85, "-2": 6.1}, "formation_energy_with_fermi_level_in_mid_gap_eV": 0.63, "growth_for_these_energies": {"favours_the_defect": "most", "chemical_potentials_from_elements_at_0_K_eV": {"Ca": -5.34}, "in_equilibrium_with": ["O₂ gas at 1000 K and 1 bar", "solid CaO from the Materials Project"]}, "opposite_growth": {"chemical_potentials_from_elements_at_0_K_eV": {"Ca": -0.52}, "in_equilibrium_with": ["elemental Hf", "solid CaO from the Materials Project", "solid CaHfO₃ from the Materials Project"], "adds_to_formation_energy_eV": 4.81}, "unpaired_electrons": {"+2": 0, "+1": 1, "0": 0, "-1": 1, "-2": 0}, "capture_of_a_carrier": {"charge_before": -1, "captures": "electron", "zero_phonon_line_eV": 4.22, "relaxation_energy_eV": 1.17, "mean_phonon_energy_meV": 50, "huang_rhys_factor": 23.4, "classical_barrier_to_nonradiative_capture_eV": 2.0, "emission_peak_if_radiative_eV": 3.05, "emission_width_at_300_K_eV": 0.66}}, "structure": {"cell": {"a": 5.709, "b": 9.847, "c": 3.263}, "sites": [["Ca", "4g", 0.0668, 0.3195, 0], ["Hf", "2b", 0, 0, 0.5], ["O", "4g", 0.2278, 0.0444, 0], ["O", "4h", 0.1378, 0.8065, 0.5]], "relaxed_in": "r²SCAN", "starting_structure": "a calculated one from the Materials Project"}, "ground_state": {"method": "r²SCAN", "program": "our DFT code", "energy_above_hull_meV_per_atom": 3, "magnetic_order": "none"}, "notes_on_the_results": {"notes": ["Aligned by the mean electrostatic potential, HSE06's valence-band top lies 0.73 eV below r²SCAN's, and its conduction-band bottom 0.34 eV above r²SCAN's, whose gap is 4.40 eV with the supercell's settings. These values leave out spin–orbit coupling, which hardly changes the ground state's gap. Unless it is said below, a deep level stays put while those edges move, so its depth changes by that edge's shift.", "The charges' crossing (+1/−2) lies 0.81 eV above the valence-band top. At the level (−1/−2) the hole is localised on a single O (one with 3 Ca and 1 Hf neighbours). Its energy is taken from the orbital that it empties, in the distorted cell with that orbital filled, since r²SCAN would spread it out, and moves with the valence-band top from r²SCAN to HSE06.", "At a charge of −2, its 7 nearest O (at first 2.35 to 2.86 Å away) move about 0.15 Å outwards. At a charge of +1, with one unpaired electron and 86% of the atoms' spin on two O, one O atom nearby moves 1.8 Å, and then has 1 O at 1.36 Å. At a charge of +2, one O atom nearby moves 2.1 Å, into the empty site, and then has 2 O at 1.50 Å. At a charge of −1 the defect has the localised hole. 76% of its orbital is on one O, with 6% on another O nearby. The first O's bond to Hf, of 2.01 Å, lengthens by 0.18 Å, and its 3 bonds to Ca, of 2.28 Å, lengthen by between 0.07 and 0.10 Å.", "At a charge of 0 it or the atoms near it can rearrange, but the best such structure that was found misses being stable by 0.37 eV where it comes nearest: one O atom nearby moves 1.1 Å towards the site, and then has 1 O at 1.53 Å.", "These energies put the crystal 3 meV per atom above its competing phases of other formulas, which is within the functional's error, so it is taken as level with them, which narrows the chemical potentials' range or fixes them.", "At a charge of −1 the defect can capture an electron from the conduction-band bottom, which frees 4.22 eV. The atoms then move, by 2.5 amu^½ Å in mass-weighted distance, and give 1.17 eV to phonons, so the emission peaks at 3.05 eV. Of that relaxation, 0.35 eV is the correction for the cell's size, mostly for the ions' polarisation beyond it. The motion and its forces are only those within the cell. By the forces that set off that motion, the phonons' mean energy is 50 meV, and so the Huang–Rhys factor is 23. That makes the band 0.57 eV wide at half its height in the cold, and 0.66 eV at 300 K. The two states' parabolas cross 2.0 eV up, which is the classical barrier to capture without light. Any error in HSE06's gap passes into these energies. Stiff modes rule the phonons' mean energy, so the Huang–Rhys factor is a lower bound. In our tests in GaN, this method's emission peaks were 0.15 to 0.9 eV too low.", "The closed shell at a charge of 0 came out unstable beside a stable open one, from whose structure it wasn't started. So a lower form or spin of it may have been missed, and its energy and levels aren't settled. By this method a hole also traps itself in the perfect crystal, by 0.45 eV, so no more than the rest of its depth binds it to the defect.", "These numbers aren't settled, and are only for information. The charges that came out stable are +2, +1, −1 and −2. With the Fermi level at the valence-band top, the formation energy came out at 4.63 eV at a charge of 0. Counted from the valence-band top, the runs put the level (+1/−1) at 0.59 eV.", "O₂ is taken as no richer than at 1000 K and 1 bar, and all else is at 0 K. With the Fermi level less than 2.42 eV below the conduction-band bottom its energy is below zero, so it would form until it had pushed the Fermi level back.", "The level (+2/+1) lies inside r²SCAN's own valence band, and would leave the gap if it moved with that edge to HSE06's. By this method, the last hole at a charge of +2 is bound hardly more deeply, if at all, than one that traps itself in the perfect crystal, which gains 0.45 eV with its self-interaction avoided. So it may belong or pass to the host, and that charge may not be stable. Only the nearest neighbours are listed, so longer bonds may be left out. HSE06 often makes so wide a gap too narrow, by a few tenths of an eV or, in the widest, by over 2 eV, so levels may lie further from one edge or both than is given, and one just inside the true gap may be missed. The edges' error also passes into the formation energies of charged states, and of those with a shallow or localised carrier.", "The remaining notes are on the crystal's structure and ground state.", "Learned potentials relaxed some other structures of this formula and put them higher, and DFT didn't calculate them, so one may still be lower."]}, "run_times": {"this_property": ["Our DFT code, r²SCAN single point (14 atoms, 60 k-points): 6 s on 4 vCPUs (AMD EPYC).", "Our DFT code, HSE06 single point with band energies (14 atoms, 30 k-points, bands at 2 k-points): 39 s on 16 vCPUs (AMD EPYC).", "Our DFT code, r²SCAN single point with band energies (14 atoms, 135 k-points, bands at 4 k-points): 11 s on 4 vCPUs (AMD EPYC).", "Our DFT code, r²SCAN DFPT Γ-point phonons, permittivity and Born charges with their ground state (14 atoms, 60 k-points, further k-points of its own for the field's response): 1.9 min on 4 vCPUs (Intel Xeon 6975P-C).", "pydefect, finite-size charge corrections, 35 runs: 2 to 5 s each on 4 vCPUs, summing to 87 s.", "Its runs, timed or not, include those on the perfect crystal, and any on an element, but not those behind its hull of competing phases."]}}